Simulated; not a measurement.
{"formula": "VPd6Hg", "space_group": "P4/mmm", "property": "orbital make-up of the electronic states", "method": {"name": "r²SCAN, with Löwdin's projections of the states", "program": "our DFT code", "known_error": "In our tests on 61 crystals, our DFT code and VASP agreed within 0.05 eV on a centre and 1 point on a share nine times in ten, but another choice of orbitals often changes a share by 10 to 60% of itself, and typically moves a centre by 0.1 eV, or by 0.3 for an early metal's d and 0.7 for a metal's p."}, "notes": ["Our DFT code projects the states on free atoms' orbitals, made orthogonal by Löwdin's method, and our own script averages over energy, so counts and shares are approximate.", "A shell's centre is the mean energy of the middle 80% of its filled states, over all its element's atoms, and its marks are the means around their 10% and 90% points. Its count includes its share of the bonds, so a formally empty shell has one too.", "Energies are from the Fermi level, and states are counted down to −12 eV, or −17 for V 3d and Hg 5d. A shell may have gaps between its marks, so its centre is a mean and needn't be a level. Weight in a distant band can pull a mark far out, and the centre too.", "Densities of states are of both spins, and are converged to about 5%, except beside narrow peaks and in dips. Those at the Fermi level are averaged over about 0.1 eV, so beside a steep edge they take in its tail.", "The rest of the states lies in shells that aren't named, such as most elements' outer s, or in no orbital, as between the atoms. Most metals' empty p shells aren't projected on, so their neighbours' counts and shares take in part of that weight.", "These states are calculated without spin–orbit coupling, which would split Hg 5d.", "The remaining notes are on the crystal's structure and ground state.", "r²SCAN can give a metal moments that are too large, or that the real one lacks, and can choose the wrong order."], "structure": {"cell": {"a": 3.927, "c": 7.93}, "sites": [["V", "1a", 0, 0, 0], ["Pd", "1c", 0.5, 0.5, 0], ["Pd", "1d", 0.5, 0.5, 0.5], ["Pd", "4i", 0, 0.5, 0.2334], ["Hg", "1b", 0, 0, 0.5]], "relaxed_in": "r²SCAN", "starting_structure": "a calculated one from the Alexandria database"}, "values": {"filled_shells": {"V 3d": {"electrons_per_atom": 3.7, "centre_eV": -2.19, "lower_mark_eV": -4.6, "upper_mark_eV": -0.3}, "Pd 4d": {"electrons_per_atom": 9.3, "centre_eV": -2.7, "lower_mark_eV": -4.7, "upper_mark_eV": -0.8}, "Hg 5d": {"electrons_per_atom": 9.9, "centre_eV": -7.41, "lower_mark_eV": -7.6, "upper_mark_eV": -5.5}}, "states_at_the_fermi_level_per_eV_per_atom": 0.61, "mean_states_per_eV_per_atom_in_ranges_from_the_fermi_level": {"−1.5 to 0 eV": 1.25, "−0.3 to 0 eV": 1.0, "0 to 0.3 eV": 0.49, "0 to 1.5 eV": 0.64}, "shares_at_the_fermi_level_percent": {"Pd 4d": 71, "V 3d": 17, "Hg 5d": 1, "the rest": 11}, "states_at_the_fermi_level_per_eV_per_atom_of_its_element": {"V 3d": 0.84, "Pd 4d": 0.59, "Hg 5d": 0.025}}, "ground_state": {"method": "r²SCAN", "program": "our DFT code", "energy_above_hull_meV_per_atom": 0, "magnetic_order": "antiferromagnetic"}, "notes_on_the_results": {"notes": ["Within 1.5 eV of the Fermi level the density of states, per eV and atom and averaged over about 0.1 eV, is highest (2.14) at the lower end of that range. Within 1.5 eV of the Fermi level it is lowest (0.43) at +0.15 eV."]}, "run_times": {"this_property": ["Our DFT code, r²SCAN single point with density of states (16 atoms, 7×7×7 k-mesh, 13×13×13 k-mesh for the density of states, spin-polarised): 3.1 min on 16 vCPUs (Intel Xeon)."]}}